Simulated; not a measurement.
{"formula": "K3Ce2MgS6", "space_group": "C2/m", "property": "band gap", "method": {"name": "HSE06, without phonons or spin–orbit coupling", "program": "dft", "known_error": "We have no test on such magnets, and in our tests on 44 magnetic insulators of 3d metals HSE06 missed the measured gap by 0.7 eV on average."}, "notes": ["Whether the gap is direct is judged in the zone of the magnetic cell, which is twice as large as the crystal's primitive cell and folds its bands.", "The remaining notes are on the crystal's structure and ground state.", "r²SCAN leaves the 4f electron of trivalent Ce at the Fermi level, which can make an insulator a metal. A partly filled 4f shell has several states in r²SCAN, and a calculation can end in one that is up to 0.1 eV per atom above the lowest.", "r²SCAN+rVV10 can give a metal moments that are too large, or that the real one lacks, and can choose the wrong order."], "caution": "Some of these results are doubtful; see the notes after them.", "values": {"band_gap_eV": 0.12, "gap_type": "indirect", "least_direct_gap_eV": 0.18, "sizes_of_the_largest_moments_within_atomic_spheres_μB": {"Ce": 0.63}}, "structure": {"cell": {"a": 7.027, "b": 12.158, "c": 7.614, "beta": 107.89}, "sites": [["K", "2a", 0, 0, 0], ["K", "4g", 0, 0.334, 0], ["Ce", "4h", 0, 0.1668, 0.5], ["Mg", "2d", 0, 0.5, 0.5], ["S", "4i", 0.242, 0, 0.7023], ["S", "8j", 0.2305, 0.3369, 0.7027]], "relaxed_in": "r²SCAN+rVV10", "starting_structure": "a calculated one from the Alexandria database"}, "ground_state": {"method": "r²SCAN+rVV10", "program": "dft", "energy_above_hull_meV_per_atom": 13, "band_gap_eV": 0.0, "magnetic_order": "antiferromagnetic", "kind_of_order_is_decided_in_this_method": false}, "notes_on_the_results": {"notes": ["HSE06's state is the lower of two that were found with the d or f orbitals filled differently, by 11 meV per atom.", "The remaining notes are on the crystal's structure and ground state.", "The magnetic order is undecided, since the states that were compared may fill their orbitals differently.", "The ground state's Fermi level lies less than 0.1 eV above a gap of about 1.3 eV, with 2 electrons between them for every 24 atoms, and less than 0.1 eV below a gap of about 0.6 eV, with 2 holes between them for every 24 atoms."]}, "run_times": {"this_property": ["HSE06 single point with band energies, 3 runs (24 atoms, 18 k-points, spin-polarised): from 51 min (bands at 9 k-points) to 64 min (bands at 7 k-points) on 32 vCPUs (Intel Xeon), summing to 2.9 h.", "PBEsol+U single point, 2 runs (24 atoms, 4 k-points, spin-polarised): 58 s to 6.5 min each on 4 vCPUs (Intel Xeon).", "PBEsol+U search for the lowest filling of the orbitals (24 atoms, 4 k-points, spin-polarised, light settings): 6.8 min on 4 vCPUs (Intel Xeon).", "Together these used 94 vCPU-hours."]}}